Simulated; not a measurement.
{"formula": "Na2Sb4O7", "space_group": "C2/c", "property": "point defect", "of": {"defect": "Te on Sb's site", "site": ["Sb", "8f", 0.214, 0.4318, 0.2758]}, "method": {"name": "HSE06 supercell at one k-point, with the atoms held where r²SCAN left them after a search in PBEsol, and corrected for its size", "program": "VASP 6.6.1, with our DFT code for the band gap and the permittivities, and pydefect 0.10.1 for the correction"}, "notes": ["Only the nearest neighbours are listed, so longer bonds may be left out.", "The remaining notes are on the crystal's structure and ground state.", "The gap in r²SCAN is typically 20 to 30% too narrow, by our tests."], "caution": "Some of these results are doubtful; see the notes after them.", "values": {"host_band_gap_eV": 4.04, "stable_charges": [1, -3], "transition_levels": [{"charges": "+1/-3", "above_valence_band_eV": 2.86, "below_conduction_band_eV": 1.18}]}, "structure": {"cell": {"a": 11.259, "b": 16.712, "c": 5.688, "beta": 117}, "sites": [["Na", "8f", 0.0801, 0.0931, 0.0731], ["Sb", "8f", 0.1421, 0.2453, 0.682], ["Sb", "8f", 0.214, 0.4318, 0.2758], ["O", "4e", 0, 0.8044, 0.25], ["O", "8f", 0.1357, 0.1357, 0.4932], ["O", "8f", 0.2067, 0.3158, 0.0422], ["O", "8f", 0.1935, 0.0131, 0.8996]], "relaxed_in": "r²SCAN", "starting_structure": "a measured one from the Crystallography Open Database"}, "ground_state": {"method": "r²SCAN", "program": "our DFT code", "energy_above_hull_meV_per_atom": 0, "magnetic_order": "none"}, "notes_on_the_results": {"notes": ["Charges from +1 to −3 were calculated, in a supercell of 52 atoms whose images lie 10.2 Å apart. There, at one mean-value k-point, away from Γ, VASP relaxed 18 defect structures with PBEsol, and then, with r²SCAN, the best at each charge that the defect held. A relaxation stops, often at its first step in the second functional, once it is predicted to gain under 4 meV more in the first or 8 meV in the second, and that gain is counted. One that runs out of steps may have up to 50 meV left. The size correction (after Kumagai and Oba) uses a static permittivity of 9 to 22 by axis. Of two sites it is on the one that is lowest at a charge of +1, by 0.17 eV in PBEsol. Its other charges were started only there, and on another site its levels may differ.", "VASP then ran HSE06 on five of the defect's structures and on the perfect cell, with the atoms held. Those are the states that were stable in r²SCAN or might become so, and the hybrid hasn't tested any other charge. The valence-band top is the perfect cell's highest level, moved by r²SCAN's step from its k-point to the true top, and the gap of 4.0 eV is HSE06's by our DFT code. These values leave out spin–orbit coupling, which hardly changes the ground state's gap.", "As the Fermi level rises through the gap, the defect's charge goes from +1 to −3. (+1/−3) lies 2.86 eV above the valence-band top and 1.18 eV below the conduction-band bottom. It takes more than one electron at once (negative U), and there the charge 0 lies 0.54 eV higher, −1 lies 0.15 eV higher and −2 lies 0.29 eV higher.", "Counting from the valence-band top, the study from r²SCAN's energies, in the same gap, has (+1/−3) at 2.75 eV.", "At a charge of +1, it has 4 O at 1.88 to 2.17 Å, where Sb had 4 O at 1.96 to 2.33 Å. At a charge of −3, it has 1 O at 2.09 Å, where Sb had 4 O at 1.96 to 2.33 Å (of which 3 O are now 3.41 to 3.96 Å away), and lies 1.3 Å off the site, and one O atom has moved 1.4 Å away from the defect's site.", "At a charge of +1, HSE06 leaves a force of 0.7 eV/Å, net of any in the perfect cell, on an atom, so that state might gain up to some tenths of an eV by relaxing.", "HSE06 often makes so wide a gap too narrow, by a few tenths of an eV or, in the widest, by over 2 eV, so levels may lie further from one edge or both than is given, and one just inside the true gap may be missed."], "on_the_method": {"known_error": "Twenty donors' levels were 0.13 eV from measured ones on average, but the eight deeper than 0.1 eV were 0.3 off and the worst 1.2."}}, "run_times": {"this_property": ["Our DFT code, r²SCAN single point (26 atoms, 24 k-points): 17 s on 4 vCPUs (Intel Xeon).", "Our DFT code, HSE06 single point with band energies (26 atoms, 18 k-points, bands at 3 k-points): 2.5 min on 16 vCPUs (Intel Xeon).", "Our DFT code, r²SCAN single point with band energies (26 atoms, 45 k-points, bands at 4 k-points): 13 s on 16 vCPUs (Intel Xeon).", "Our DFT code, r²SCAN DFPT Γ-point phonons, permittivity and Born charges with their ground state (26 atoms, 24 k-points, further k-points of its own for the field's response): 2.4 min on 16 vCPUs (Intel Xeon).", "pydefect, finite-size charge corrections, 23 runs: 1 to 4 s each on 4 vCPUs, summing to 48 s.", "Its runs, timed or not, include those on the perfect crystal, and the semilocal search for the defect's structures."]}}